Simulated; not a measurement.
{"formula": "PbAl2S4", "space_group": "Cccm", "property": "spin–orbit splittings at the band edges", "method": {"name": "r²SCAN with spin–orbit coupling", "program": "dft", "known_error": "In our tests on 11 semiconductors with no atom heavier than tellurium, r²SCAN's split-off energies were typically 5% under the measured ones (in Carrier and Wei, arXiv:cond-mat/0403409), while its gaps are usually too narrow, and its spin splittings have had only one test against measurement (Sakano et al., arXiv:1205.3005)."}, "notes": ["The bands, and so the gap, were made self-consistent with spin–orbit coupling, with no atom moved.", "The crystal has an inversion, which with time reversal keeps every level twofold, so no band's spins are split.", "Coordinates of k are in the reciprocal axes of the conventional cell.", "The remaining notes are on the crystal's structure and ground state.", "A real form can lie above another if it is made at high pressure or temperature. DFT can also misrank two forms, as r²SCAN puts rutile above anatase, and hcp Co above bcc.", "The gap in r²SCAN is typically 20 to 30% too narrow, by our tests.", "With spin–orbit coupling a gap in r²SCAN is usually too narrow, so it needn't be nearer the real one than the gap without."], "values": {"r²SCAN_gap_without_the_coupling_eV": 3.04, "r²SCAN_gap_with_the_coupling_eV": 2.45, "valence_top_at": "zone-boundary point k = (0, 1, 0)", "conduction_bottom_at": "near k = (0.12, 1, 0.01)", "valence_spin_splitting_meV": 0, "valence_spin_splitting_coefficient_α_eV_Å": 0, "conduction_spin_splitting_meV": 0, "conduction_spin_splitting_coefficient_α_eV_Å": 0}, "structure": {"cell": {"a": 5.94, "b": 10.487, "c": 10.517}, "sites": [["Pb", "4a", 0, 0, 0.25], ["Al", "8l", 0.0011, 0.2611, 0], ["S", "8k", 0.25, 0.25, 0.1626], ["S", "8l", 0.2329, 0.912, 0]], "relaxed_in": "r²SCAN", "starting_structure": "a calculated one from the Materials Project"}, "ground_state": {"method": "r²SCAN", "program": "dft", "energy_above_hull_meV_per_atom": 12, "magnetic_order": "none"}, "notes_on_the_results": {"notes": ["Without the coupling, neither edge is a threefold level that lies clear of the other bands, so no split-off energy is given.", "The remaining notes are on the crystal's structure and ground state.", "The crystal lies 12 meV per atom above another structure of this formula, one built by analogy with a form of SrAl₂S₄, in space group Fddd."]}, "run_times": {"this_property": ["r²SCAN+SOC single point with band energies (14 atoms, 32 k-points, with a search for the band edges over many further k-points): 16 s on 16 vCPUs (AMD EPYC)."]}}